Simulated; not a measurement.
{"material": "amorphous SiO₂/largely crystalline HfO₂ with an oxide layer of 75% Sr and 25% Te", "family": "dipole layers between amorphous silica and largely crystalline hafnia", "design": {"dopant": "Te", "codopant": "Sr", "share": 75}, "added_cations_1e14_per_cm2": {"Sr": 5.44, "Te": 1.81}, "method": "Learned potentials made this structure. NEP89 quenched the two films, and PET-MAD relaxed them, and then, with every mass set to 25 u, melted the middle of the stack at 5000 K, held it at 3200 K for 4.5 ps, cooled it to 1400 K in 9 ps and then to 100 K, and relaxed it. r²SCAN at 500 eV (PAW, Γ point, dipole correction) then relaxed it for up to 12 steps, towards 0.12 eV/Å. Atoms tagged 0 stayed where the potentials put them, and those tagged 2 moved as one body. The undoped stacks' and crystalline oxides' values were calculated beforehand in the DFT code, with the same PAW files. A threshold shift is the vacuum step of a blank, which is the same stack with a layer of HfO₂, less this stack's.", "check_against_measurements": "This method missed its check: for six elements, differences between mean shifts were 0.32 V off, where 0.25 was allowed and predicting no change gives 0.44. That supports a large change's direction, and not its size. The other quantities are unchecked. Measured with Sr alone, in other stacks: the most negative of five caps of unknown dose (Kirsch et al., Applied Physics Letters, 2008), whose shifts were 0.25 to 0.6 V in size (Sivasubramani et al., VLSI Symposium 2007). No measured shift was compared for Te.", "limits": "There is no silicon channel, gate metal or fixed charge, and the layer was put at the interface by hand. The potentials have no explicit long-range electrostatics. PET-MAD's energies favour large dipoles more than r²SCAN's do, so it probably exaggerates differences between layers. The slab's free faces can set its gap. The melt's height is fixed by an assumed volume for each oxide, which the added thickness mostly repeats.", "note": "This is one small glass. Its step scatters from glass to glass by 0.6 to 1.2 V, depending on the layer, so only the mean of many is a prediction. A state's shares are as the DFT code divides it among the atoms, and another division would give other shares.", "zero_of_the_shifts": "The blank only adds HfO₂ to HfO₂, which should shift nothing, yet its vacuum step lies 0.26 ± 0.05 V from that of the stack with no layer, for an unknown cause. So the zero of these shifts is unsure by about that much, and those from the blank were mostly more negative than the measured ones.", "threshold_shift_of_all_cells_V": {"mean": -1.175, "standard_error": 0.09, "cells": 128, "mean_from_the_stack_with_no_layer": -0.911}, "r2SCAN": {"vacuum_step_hafnia_less_silica_eV": 0.56, "slab_gap_eV": 3.397, "highest_filled_state_shares": {"Si": 0.01, "O": 0.83, "Hf": 0.03, "Sr": 0.01, "Te": 0.13}, "lowest_empty_state_shares": {"Si": 0.3, "O": 0.67, "Hf": 0.0, "Sr": 0.03, "Te": 0.0}, "threshold_shift_V": -2.582, "largest_force_left_eV_per_angstrom": 0.514, "dopants": {"Sr": {"effective_coordination_number": 4.99, "oxygen_bond_angstrom": 2.491, "share_of_its_oxygens_on_Si": 0.83, "share_of_its_oxygens_on_Hf": 0.33}, "Te": {"effective_coordination_number": 3.48, "oxygen_bond_angstrom": 1.94, "share_of_its_oxygens_on_Si": 0.0, "share_of_its_oxygens_on_Hf": 0.86}}, "Si_O_Si_bridges": 41, "oxygens_on_one_Si": 15, "O_O_bonds": 0}, "structure_from_the_learned_potentials": {"cell_angstrom": [10.5, 10.5, 29.0], "elements": "Si O Si O Si O Si Si O O O Si O Si O O O Si O O O O Si O Si O O O O Si O O O O O O Si Si Si Si Si O O O O O Si O O O O O O O O O Si O O O Si Si O O O Si O Si O O Si Si O O Hf Hf O O Hf O Hf O O O O Hf Hf O Hf O Hf O O Hf O O O O O Hf O Hf O O O O Hf O O O O Hf O O Hf O O Hf Hf O O Hf O Hf Hf O Hf O O O Hf O O O Hf O O O O O O Hf Hf O O Sr Sr Sr O O O Te O O O O Sr O Te Sr O Sr", "tags": "010100001111110111111101100110010010111010000111100000100001010011010010121221122121122112221112211121211111221211112211122212121221221222121222111111111111111111", "positions_angstrom": [[3.743, 9.258, 7.118], [3.231, 3.074, 13.058], [0.996, 9.025, 6.276], [2.726, 4.044, 9.496], [5.669, 6.847, 7.284], [3.729, 0.395, 7.331], [1.188, 6.043, 5.957], [9.689, 3.949, 5.725], [9.012, 9.318, 12.208], [3.755, 9.364, 12.175], [6.814, 4.241, 12.667], [8.695, 0.769, 9.056], [1.466, 7.464, 10.245], [1.526, 4.315, 10.543], [6.398, 7.084, 8.709], [7.782, 7.315, 13.506], [1.475, 4.111, 14.864], [6.029, 4.941, 11.46], [0.101, 4.546, 9.792], [8.567, 9.693, 9.474], [1.912, 0.763, 12.562], [1.18, 2.957, 11.392], [3.985, 4.706, 6.078], [5.635, 8.873, 16.476], [10.434, 3.737, 15.402], [5.349, 4.508, 5.152], [6.988, 3.467, 6.986], [8.69, 1.199, 10.686], [9.3, 3.853, 14.247], [10.188, 5.199, 8.391], [9.614, 4.097, 7.353], [5.089, 3.88, 10.668], [8.946, 6.193, 8.675], [3.477, 3.138, 6.316], [1.796, 5.441, 11.647], [4.702, 2.614, 8.398], [2.498, 2.141, 11.992], [8.745, 7.657, 12.288], [4.041, 3.087, 9.8], [4.295, 1.884, 7.014], [6.355, 10.376, 16.432], [2.595, 9.152, 5.968], [4.532, 5.652, 7.328], [8.241, 4.316, 5.02], [0.747, 9.041, 7.887], [3.464, 1.858, 10.693], [1.257, 7.119, 12.065], [7.945, 7.482, 10.822], [10.111, 6.771, 12.199], [8.18, 1.117, 5.982], [0.695, 7.567, 5.61], [9.844, 1.242, 7.991], [0.072, 10.287, 5.788], [0.232, 5.026, 5.139], [1.893, 9.997, 10.245], [2.716, 5.594, 5.553], [6.854, 4.629, 5.834], [5.634, 1.477, 6.201], [7.288, 1.22, 8.392], [7.329, 10.388, 15.161], [9.772, 1.103, 6.34], [8.129, 10.079, 11.055], [5.046, 8.304, 6.781], [3.22, 8.6, 8.511], [7.276, 5.06, 10.299], [7.674, 6.457, 9.61], [6.85, 6.189, 6.344], [1.696, 8.732, 9.248], [0.929, 5.877, 7.568], [10.278, 2.436, 5.541], [2.25, 9.812, 11.884], [7.044, 1.832, 6.896], [6.917, 8.466, 19.754], [3.047, 3.112, 21.967], [5.462, 4.864, 18.751], [1.798, 6.604, 23.554], [5.902, 4.859, 23.977], [9.385, 6.707, 18.38], [5.474, 1.472, 18.623], [0.652, 4.855, 23.98], [1.799, 3.106, 23.554], [4.167, 1.441, 20.307], [8.297, 3.106, 21.968], [6.646, 6.449, 18.193], [6.932, 1.363, 20.085], [9.71, 8.354, 22.45], [7.049, 3.107, 23.554], [4.146, 6.561, 18.349], [2.783, 3.13, 19.827], [0.654, 8.355, 23.974], [4.461, 8.358, 22.449], [5.576, 10.108, 22.164], [4.176, 4.828, 20.322], [2.894, 4.997, 13.795], [2.056, 0.133, 15.415], [0.654, 1.357, 23.977], [8.296, 6.61, 21.967], [9.492, 1.352, 20.22], [1.418, 6.634, 18.257], [5.391, 8.192, 18.445], [3.095, 4.86, 23.926], [8.02, 6.645, 19.831], [0.324, 6.603, 22.164], [9.428, 3.121, 18.444], [4.176, 8.273, 20.284], [1.912, 9.617, 18.011], [8.171, 10.158, 19.747], [9.4, 8.376, 20.328], [0.326, 3.107, 22.163], [3.045, 10.106, 21.966], [2.172, 6.837, 13.452], [9.711, 4.855, 22.451], [1.615, 8.39, 20.13], [9.402, 4.91, 20.253], [2.919, 10.037, 19.856], [1.657, 4.842, 20.033], [8.346, 1.36, 23.925], [1.797, 10.105, 23.551], [0.18, 8.311, 18.609], [1.701, 1.285, 19.769], [7.007, 0.069, 17.945], [9.711, 1.357, 22.45], [5.903, 1.357, 23.979], [7.047, 6.608, 23.553], [8.012, 3.139, 19.892], [3.096, 8.357, 23.924], [2.734, 6.617, 19.849], [3.095, 1.359, 23.919], [0.37, 8.537, 16.292], [8.343, 4.858, 23.922], [4.461, 4.858, 22.45], [1.446, 3.19, 18.149], [8.346, 8.357, 23.926], [8.295, 10.108, 21.968], [0.142, 5.013, 18.492], [5.575, 3.107, 22.165], [3.046, 6.607, 21.967], [5.904, 8.36, 23.976], [4.125, 3.151, 18.275], [0.322, 10.106, 22.164], [6.867, 4.896, 20.21], [4.463, 1.357, 22.448], [7.049, 10.107, 23.555], [5.575, 6.609, 22.162], [1.152, 8.769, 12.418], [5.004, 8.374, 10.467], [7.139, 5.184, 14.778], [9.797, 0.004, 15.103], [6.648, 3.231, 18.306], [4.468, 10.096, 18.581], [5.273, 6.32, 11.73], [0.206, 1.654, 18.352], [9.516, 9.944, 18.273], [6.602, 9.954, 11.436], [0.026, 2.183, 15.966], [4.384, 4.912, 14.98], [3.163, 2.427, 15.866], [5.278, 1.125, 16.499], [2.202, 8.968, 16.198], [9.006, 3.548, 11.922], [10.135, 4.816, 16.568], [5.884, 8.975, 13.664]]}, "structure_after_r2SCAN": {"cell_angstrom": [10.5, 10.5, 29.0], "elements": "Si O Si O Si O Si Si O O O Si O Si O O O Si O O O O Si O Si O O O O Si O O O O O O Si Si Si Si Si O O O O O Si O O O O O O O O O Si O O O Si Si O O O Si O Si O O Si Si O O Hf Hf O O Hf O Hf O O O O Hf Hf O Hf O Hf O O Hf O O O O O Hf O Hf O O O O Hf O O O O Hf O O Hf O O Hf Hf O O Hf O Hf Hf O Hf O O O Hf O O O Hf O O O O O O Hf Hf O O Sr Sr Sr O O O Te O O O O Sr O Te Sr O Sr", "tags": "010100001111110111111101100110010010111010000111100000100001010011010010121221122121122112221112211121211111221211112211122212121221221222121222111111111111111111", "positions_angstrom": [[3.743, 9.258, 7.118], [3.192, 3.145, 13.125], [0.996, 9.025, 6.276], [2.66, 4.028, 9.411], [5.669, 6.847, 7.284], [3.729, 0.395, 7.331], [1.188, 6.043, 5.957], [9.689, 3.949, 5.725], [9.07, 9.32, 12.169], [3.754, 9.313, 12.013], [6.581, 4.384, 12.722], [8.698, 0.72, 9.023], [1.458, 7.454, 10.179], [1.514, 4.315, 10.529], [6.398, 7.084, 8.709], [7.862, 7.302, 13.452], [1.252, 4.108, 14.827], [5.932, 5.117, 11.478], [0.079, 4.53, 9.787], [8.588, 9.642, 9.394], [2.08, 0.788, 12.538], [1.246, 2.938, 11.35], [3.985, 4.706, 6.078], [4.782, 8.726, 15.762], [10.156, 3.649, 14.888], [5.349, 4.508, 5.152], [6.988, 3.467, 6.986], [8.702, 1.12, 10.637], [9.312, 4.039, 13.582], [10.188, 5.199, 8.391], [9.614, 4.097, 7.353], [4.976, 4.162, 10.564], [8.946, 6.193, 8.675], [3.477, 3.138, 6.316], [1.858, 5.461, 11.576], [4.702, 2.614, 8.398], [2.582, 2.201, 11.977], [8.824, 7.657, 12.254], [4.033, 3.193, 9.758], [4.295, 1.884, 7.014], [5.516, 10.217, 15.808], [2.595, 9.152, 5.968], [4.532, 5.652, 7.328], [8.241, 4.316, 5.02], [0.747, 9.041, 7.887], [3.608, 1.963, 10.728], [1.302, 7.078, 12.008], [8.016, 7.53, 10.783], [10.164, 6.77, 12.12], [8.18, 1.117, 5.982], [0.695, 7.567, 5.61], [9.844, 1.242, 7.991], [0.072, 10.287, 5.788], [0.232, 5.026, 5.139], [1.847, 10.038, 10.207], [2.716, 5.594, 5.553], [6.854, 4.629, 5.834], [5.634, 1.477, 6.201], [7.288, 1.22, 8.392], [6.647, 10.228, 14.69], [9.772, 1.103, 6.34], [8.151, 9.997, 11.001], [5.046, 8.304, 6.781], [3.22, 8.6, 8.511], [7.231, 5.136, 10.334], [7.684, 6.494, 9.611], [6.85, 6.189, 6.344], [1.685, 8.743, 9.244], [0.929, 5.877, 7.568], [10.278, 2.436, 5.541], [2.26, 9.815, 11.834], [7.044, 1.832, 6.896], [5.965, 8.296, 19.146], [2.118, 2.971, 21.278], [4.433, 4.753, 17.641], [0.87, 6.462, 22.865], [4.973, 4.717, 23.288], [8.421, 6.479, 17.684], [4.534, 1.328, 17.957], [-0.277, 4.713, 23.291], [0.87, 2.965, 22.865], [3.238, 1.286, 19.63], [7.368, 2.964, 21.279], [5.715, 6.394, 17.414], [6.022, 1.233, 19.399], [8.782, 8.213, 21.76], [6.12, 2.965, 22.865], [3.175, 6.557, 17.624], [1.911, 3.002, 19.17], [-0.274, 8.213, 23.285], [3.532, 8.217, 21.76], [4.647, 9.966, 21.475], [3.257, 4.676, 19.463], [2.796, 4.957, 14.055], [1.208, -0.437, 14.784], [-0.275, 1.215, 23.288], [7.367, 6.468, 21.278], [8.607, 1.165, 19.54], [0.486, 6.444, 17.656], [4.485, 8.099, 17.762], [2.166, 4.718, 23.237], [7.023, 6.473, 19.129], [-0.604, 6.461, 21.475], [8.422, 2.957, 17.778], [3.262, 8.165, 19.606], [0.897, 9.407, 17.358], [7.215, 9.959, 19.089], [8.46, 8.209, 19.646], [-0.602, 2.965, 21.474], [2.116, 9.964, 21.277], [2.145, 6.772, 13.48], [8.783, 4.713, 21.762], [0.675, 8.214, 19.502], [8.434, 4.748, 19.623], [1.961, 9.849, 19.179], [0.73, 4.722, 19.482], [7.417, 1.218, 23.236], [0.869, 9.963, 22.862], [-0.771, 8.099, 17.984], [0.744, 1.084, 19.159], [6.009, -0.209, 17.382], [8.783, 1.216, 21.761], [4.974, 1.215, 23.29], [6.118, 6.466, 22.864], [6.971, 3.07, 19.19], [2.167, 8.215, 23.235], [1.85, 6.465, 19.19], [2.166, 1.217, 23.23], [-0.501, 8.093, 15.674], [7.414, 4.716, 23.233], [3.532, 4.716, 21.761], [0.414, 3.036, 17.711], [7.418, 8.216, 23.237], [7.366, 9.967, 21.279], [-0.748, 4.822, 18.002], [4.646, 2.966, 21.476], [2.117, 6.466, 21.278], [4.975, 8.218, 23.288], [3.106, 2.863, 17.525], [-0.606, 9.964, 21.475], [5.886, 4.789, 19.327], [3.534, 1.215, 21.759], [6.12, 9.966, 22.866], [4.646, 6.467, 21.474], [1.218, 8.72, 12.352], [5.023, 8.533, 10.27], [7.52, 5.322, 14.846], [9.068, -0.198, 14.922], [5.655, 3.054, 17.567], [3.432, 9.964, 17.811], [5.293, 6.564, 11.696], [-0.76, 1.477, 17.877], [8.542, 9.718, 17.568], [6.624, 9.905, 11.334], [-0.333, 2.048, 15.145], [4.03, 4.953, 15.546], [2.235, 1.722, 15.277], [4.478, 0.963, 15.829], [1.34, 8.481, 15.685], [8.656, 3.486, 11.585], [9.466, 4.601, 16.008], [5.587, 8.391, 13.415]]}, "run_times": ["melt and quench of 2 cells with the learned potential PET-MAD, 64 runs (162 atoms): 2,706 to 5,179 s each on 4 vCPUs (AMD EPYC, Intel Xeon).", "r²SCAN relaxation, 128 runs (162 atoms): 121 to 1,333 s each on 16 vCPUs (AMD EPYC, Intel Xeon).", "HSE06 single point, 4 runs (162 atoms): 609 to 1,243 s each on 16 vCPUs (AMD EPYC, Intel Xeon)."]}